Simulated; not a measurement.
{"formula": "Ba(IO3)2", "space_group": "C2/c", "property": "dielectric response", "method": {"name": "r²SCAN perturbation theory, at 0 K", "program": "dft", "known_error": "In our tests against measurements, in r²SCAN, electronic permittivities of main-group and closed-shell compounds were typically 4% too high (65 crystals), and static ones under 20 were 4% off (85, mostly measured at room temperature)."}, "notes": ["The indices and the reflectance, at normal incidence, hold well below the gap and above the vibrations, and the polarisability is by Clausius and Mossotti's relation. A single permittivity is a mean over directions, and the single index and the reflectance follow from the mean electronic permittivity. The principal indices are listed lowest first, and the birefringence is their spread.", "Tensors have x along a and y in the plane of a and b, and a Born tensor is that of the atom at its site's listed position, with a row for each direction of the field. An element's sites are numbered in the structure's order.", "The listed frequencies are harmonic, at Γ and transverse, with each degenerate set given once. Stability away from Γ wasn't calculated.", "The values leave out spin–orbit coupling.", "The remaining notes are on the crystal's structure and ground state.", "The gap in r²SCAN is typically 20 to 30% too narrow, by our tests."], "structure": {"cell": {"a": 12.508, "b": 8.077, "c": 8.496, "beta": 128.44}, "sites": [["Ba", "4e", 0, 0.1386, 0.25], ["I", "8f", 0.1822, 0.4703, 0.6934], ["O", "8f", 0.0834, 0.3416, 0.0783], ["O", "8f", 0.1465, 0.055, 0.6506], ["O", "8f", 0.1842, 0.3991, 0.4926]], "relaxed_in": "r²SCAN", "starting_structure": "a calculated one from the Materials Project"}, "values": {"static_permittivity": 9.79, "electronic_permittivity": 3.25, "ionic_permittivity": 6.53, "refractive_index": 1.8, "principal_refractive_indices": [1.708, 1.826, 1.873], "birefringence": 0.165, "reflectance_below_the_gap": 0.082, "electronic_polarisability_Å3_per_formula_unit": 17.2, "static_permittivity_tensor": [[13.2, 0, 4.38], [0, 6.19, 0], [4.38, 0, 9.98]], "electronic_permittivity_tensor": [[3.35, 0, 0.05], [0, 2.92, 0], [0.05, 0, 3.49]], "born_charges_e": [{"site": "Ba", "mean": 2.88, "tensor": [[2.95, 0, 0.17], [0, 2.66, 0], [0.21, 0, 3.01]]}, {"site": "I", "mean": 3.37, "tensor": [[3.6, -1.0, 0.15], [-0.6, 2.61, 0.51], [0.16, 0.9, 3.89]]}, {"site": "O1", "mean": -1.53, "tensor": [[-1.6, -0.82, -0.66], [-0.21, -1.65, -0.03], [-0.33, 0.05, -1.33]]}, {"site": "O2", "mean": -1.55, "tensor": [[-1.68, 0.13, -0.37], [0.02, -1.17, 0.34], [-0.82, 0.65, -1.81]]}, {"site": "O3", "mean": -1.72, "tensor": [[-1.79, 0.04, 0.8], [0.4, -1.12, -0.54], [0.89, -0.17, -2.25]]}], "infrared_active_frequencies_cm-1": [62, 74, 78, 105, 114, 126, 128, 145, 152, 157, 213, 213, 313, 315, 352, 364, 373, 403, 727, 752, 757, 763, 796, 798], "permittivity_that_each_adds": [1.7, 0.16, 0.16, 1.55, 0.99, 0.13, 0.28, 0.01, 0.01, 0.1, 0.04, 0.21, 0.13, 0.19, 0.01, 0.04, 0.3, 0.0, 0.22, 0.2, 0.0, 0.09, 0.0, 0.0], "other_optical_frequencies_cm-1": [47, 66, 75, 77, 94, 99, 120, 133, 139, 144, 159, 171, 179, 209, 211, 330, 335, 343, 356, 377, 401, 741, 757, 760, 783, 791, 805], "highest_polar_longitudinal_frequency_cm-1": 822}, "ground_state": {"method": "r²SCAN", "program": "dft", "energy_above_hull_meV_per_atom": 0, "magnetic_order": "none"}, "notes_on_the_results": {"notes": ["Of the 6.53 that the ions add to the mean permittivity, 1.70 comes from the vibration at 62 cm⁻¹ (kinetic energy 57% I, 32% O and 11% Ba), 1.55 from that at 105 cm⁻¹ (68% Ba, 17% O and 15% I) and 0.99 from that at 114 cm⁻¹ (70% O, 16% Ba and 14% I). The polar vibrations' mean frequency, weighted by what each adds and taken over inverse squares, is 93 cm⁻¹.", "The lowest optical vibration's kinetic energy is 59% Ba, 28% I and 13% O, and the highest one's 91% O.", "The structure's symmetry forbids piezoelectricity."]}, "run_times": {"this_property": ["r²SCAN DFPT Γ-point phonons, permittivity and Born charges with their ground state (18 atoms, 3×3×3 k-mesh, further k-points of its own for the field's response): 47 s on 16 vCPUs (AMD EPYC)."]}}